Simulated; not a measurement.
{"formula": "Sr3Pd2Zn4", "space_group": "C2/m", "property": "Bader charges", "method": {"name": "r²SCAN, with Bader's analysis of the density", "program": "our DFT code", "known_error": "In our tests on over 100 crystals, our DFT code's and VASP's mean charges of an element differed by 0.01 e in the median, and by about 0.3 e at most, in perchlorates, where our DFT code's match a calculation with all the electrons."}, "notes": ["Sites are numbered by element in the order of the structure's list, and are given only where an element's atoms differ by 0.05 e or more.", "A Bader charge is not an oxidation state: in a salt it's usually smaller, and in an alloy it also counts how the atoms share the space.", "Our own script averages the atoms' charges, and gives any maximum of the density on a bond between two like atoms of a non-metal or metalloid to those atoms.", "Electrons between the atoms, as in an electride, count as an atom's unless the density has a maximum there."], "structure": {"cell": {"a": 11.616, "b": 4.392, "c": 8.815, "beta": 102.72}, "sites": [["Sr", "2a", 0, 0, 0], ["Sr", "4i", 0.3296, 0, 0.3406], ["Pd", "4i", 0.3909, 0, 0.7257], ["Zn", "4i", 0.0514, 0, 0.3821], ["Zn", "4i", 0.2777, 0, 0.9417]], "relaxed_in": "r²SCAN", "starting_structure": "a calculated one from the Alexandria database"}, "values": {"mean_charges_e": {"Sr": 1.37, "Pd": -1.21, "Zn": -0.42}, "charges_of_unlike_sites_e": {"Zn1": -0.35, "Zn2": -0.48}, "mean_basin_volumes_Å3": {"Sr": 20.3, "Pd": 30.7, "Zn": 24.3}}, "ground_state": {"method": "r²SCAN", "program": "our DFT code", "energy_above_hull_meV_per_atom": 16, "magnetic_order": "none"}, "run_times": {"this_property": ["Our DFT code, r²SCAN single point with Bader charges (9 atoms, 480 k-points): 16 s on 16 vCPUs (AMD EPYC)."]}}